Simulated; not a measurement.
{"formula": "Ni6Pt2Sb", "space_group": "P-1", "property": "magnetocrystalline anisotropy and orbital moments", "method": {"name": "r²SCAN with spin–orbit coupling, in the projected form, by second variation, summed by tetrahedra, without the spins' canting", "program": "dft", "known_error": "On 20 ferromagnetic metals in our tests, given their measured structures and orders, it had the measured easy direction for 16 and the anisotropy constant within a factor of two for 10, but another order can reverse its sign. r²SCAN has no unique form for spins that can tilt. On 60 random magnets with small cells, in the DFT code but with smearing, older PAW data and coarser k-meshes, the spin–orbit part in its multicollinear form, which we trust less, differed from the projected form's by a median of 21%, and had the other sign for 6."}, "notes": ["The anisotropy field is 2K/M, the magnetic hardness is √(K/μ₀M²), and the bound on the energy product is for a coercivity as large as that field.", "With so heavy an element, second variation can be a third off a self-consistent result.", "The anisotropy is for 0 K, and includes the dipolar energy. We haven't tested the orbital moments against measurements.", "An element's sites are numbered as they come in the structure.", "The remaining notes are on the crystal's structure and ground state.", "r²SCAN can give a metal moments that are too large, or that the real one lacks, and can choose the wrong order."], "values": {"anisotropy_constant_MJ_per_m3": 0.51, "anisotropy_energy_meV_per_magnetic_atom": 0.091, "easy_axis": "[1 −0.36 −0.61]", "hard_axis": "[1 0.03 0.45]", "direction_is_clear_of_the_k_point_error": true, "anisotropy_field_T": 3.6, "magnetic_hardness_parameter": 2.23, "bound_on_the_energy_product_kJ_per_m3": 26, "spin_magnetisation_T": 0.36, "orbital_moments_μB": {"spins along [1 −0.36 −0.61]": {"Ni1": 0.016, "Ni2": 0.012, "Ni3": 0.006, "Pt": 0.1}, "spins along [−0.27 1 −0.26]": {"Ni1": 0.021, "Ni2": 0.003, "Ni3": 0.035, "Pt": 0.088}}}, "structure": {"cell": {"a": 4.489, "b": 4.51, "c": 6.946, "alpha": 72.16, "beta": 71.28, "gamma": 60.2}, "sites": [["Ni", "2i", 0.0999, 0.7823, 0.6653], ["Ni", "2i", 0.3296, 0.3281, 0.0009], ["Ni", "2i", 0.4464, 0.1124, 0.6641], ["Pt", "2i", 0.2415, 0.544, 0.3357], ["Sb", "1a", 0, 0, 0]], "relaxed_in": "r²SCAN", "starting_structure": "a calculated one from the Alexandria database"}, "ground_state": {"method": "r²SCAN", "program": "dft", "energy_above_hull_meV_per_atom": 70, "magnetic_order": "ferromagnetic"}, "notes_on_the_results": {"notes": ["Spin–orbit coupling is added to the collinear state by second variation. In r²SCAN the spin moments within atomic spheres are Ni1 0.72, Ni2 0.19, Ni3 0.74, Pt 0.26 μB.", "The easiest direction is [1 −0.36 −0.61]. Spins along [−0.27 1 −0.26] cost 0.091 meV per magnetic atom more, and along [1 0.03 0.45], the hardest, 0.464. The barrier between the first two is K = 0.51 MJ/m³, to within about 0.07 from the k-points and how they are summed.", "In meV per magnetic atom, the energy along [−0.27 1 −0.26] less that along [1 −0.36 −0.61] is made of +0.072 from spin–orbit coupling in second variation with smearing, +0.019 from removing the smearing and −0.001 from the dipolar fields between the atoms (without a sample's shape). Half the change in each element's spin–orbit energy is Ni −0.102, Pt +0.218, Sb −0.024. That splits what two elements cause together equally between them, and would add up to the first part if second order were exact.", "Orbital moments are means over a site's atoms, projected on orthogonalised (Löwdin) atomic orbitals, in second variation, and positive where parallel to the atom's spin.", "The dipolar part is summed over the spin density of the run without spin–orbit coupling. It leaves out each atom's field on itself, taking an atom to be all the points that lie nearest to it.", "In its projected form, r²SCAN sees the spin density only along the direction that is being tested, so a tilt of the spins away from that direction has no exchange field. Symmetry lets the spins cant when they lie along some of these directions. The projected form leaves out the energy of that canting, which can exceed the whole anisotropy, and reverse its sign.", "The finest k-mesh has 10,800 points. The directions' energies are summed on it by tetrahedra, which have no smearing but converge more slowly with the k-mesh. The density, the spin and orbital moments and the elements' shares have a Gaussian smearing of 0.1 eV. The PAW data and the cutoff, of 627 eV, are the defaults of the DFT code."]}, "run_times": {"this_property": ["r²SCAN single point (9 atoms, 400 k-points, spin-polarised): 59 s on 8 vCPUs (Intel Xeon).", "NumPy and SciPy, dipolar sum over the spin density: 5 s on 8 vCPUs (Intel Xeon).", "r²SCAN single point with force-theorem magnetic anisotropy, continued from the converged state, 2 runs (9 atoms, 400 k-points, spin-polarised): 10 min (3,200-point k-mesh for the non-self-consistent bands) and 30 min (10,800-point k-mesh for the non-self-consistent bands) on 8 vCPUs (Intel Xeon).", "Together these used 5.4 vCPU-hours."]}}